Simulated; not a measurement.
{"formula": "ZrInAl", "space_group": "I4_1/amd", "property": "orbital make-up of the electronic states", "method": {"name": "r²SCAN, with Löwdin's projections of the states", "program": "our DFT code", "known_error": "In our tests on 61 crystals, our DFT code and VASP agreed within 0.05 eV on a centre and 1 point on a share nine times in ten, but another choice of orbitals often changes a share by 10 to 60% of itself, and typically moves a centre by 0.1 eV, or by 0.3 for an early metal's d and 0.7 for a metal's p."}, "notes": ["Our DFT code projects the states on free atoms' orbitals, made orthogonal by Löwdin's method, and our own script averages over energy, so counts and shares are approximate.", "A shell's centre is the mean energy of the middle 80% of its filled states, over all its element's atoms, and its marks are the means around their 10% and 90% points. Its count includes its share of the bonds, so a formally empty shell has one too.", "Energies are from the Fermi level, and states are counted down to −17 eV. A shell may have gaps between its marks, so its centre is a mean and needn't be a level. Weight in a distant band can pull a mark far out, and the centre too.", "Densities of states are of both spins, and are converged to about 5%, except beside narrow peaks and in dips. Those at the Fermi level are averaged over about 0.1 eV, so beside a steep edge they take in its tail.", "The rest of the states lies in shells that aren't named, such as most elements' outer s, or in no orbital, as between the atoms. Most metals' empty p shells aren't projected on, so their neighbours' counts and shares take in part of that weight.", "These states are calculated without spin–orbit coupling, which would split In 5p."], "structure": {"origin_choice": 2, "cell": {"a": 4.279, "c": 26.111}, "sites": [["Zr", "8e", 0, 0.25, 0.3008], ["In", "8e", 0, 0.25, 0.7912], ["Al", "8e", 0, 0.25, 0.1249]], "relaxed_in": "r²SCAN", "starting_structure": "a calculated one, made by putting other elements into a structure from the Materials Project or the Crystallography Open Database and relaxing it with the learned potential PET-OMat"}, "values": {"filled_shells": {"Zr 4d": {"electrons_per_atom": 3.3, "centre_eV": -2.12, "lower_mark_eV": -5.3, "upper_mark_eV": -0.6}, "In 5s": {"electrons_per_atom": 1.0, "centre_eV": -6.38, "lower_mark_eV": -8.9, "upper_mark_eV": -3.0}, "In 5p": {"electrons_per_atom": 2.2, "centre_eV": -3.32, "lower_mark_eV": -7.2, "upper_mark_eV": -1.1}, "Al 3p": {"electrons_per_atom": 2.0, "centre_eV": -3.56, "lower_mark_eV": -7.7, "upper_mark_eV": -1.1}}, "states_at_the_fermi_level_per_eV_per_atom": 0.26, "mean_states_per_eV_per_atom_in_ranges_from_the_fermi_level": {"−1.5 to 0 eV": 0.46, "−0.3 to 0 eV": 0.24, "0 to 0.3 eV": 0.33, "0 to 1.5 eV": 0.55}, "shares_at_the_fermi_level_percent": {"Zr 4d": 66, "Al 3p": 13, "In 5p": 11, "In 5s": 1, "the rest": 9}, "states_at_the_fermi_level_per_eV_per_atom_of_its_element": {"Zr 4d": 0.52, "In 5s": 0.007, "In 5p": 0.087, "Al 3p": 0.1}}, "ground_state": {"method": "r²SCAN", "program": "our DFT code", "energy_above_hull_meV_per_atom": 37, "magnetic_order": "none"}, "notes_on_the_results": {"notes": ["Within 1.5 eV of the Fermi level the density of states, per eV and atom and averaged over about 0.1 eV, is highest (0.94) at +1.40 eV. Within 1.5 eV of the Fermi level it is lowest (0.24) at −0.15 eV."]}, "run_times": {"this_property": ["Our DFT code, r²SCAN single point with density of states (12 atoms, 9×9×9 k-mesh, 16×16×16 k-mesh for the density of states): 39 s on 16 vCPUs (AMD EPYC)."]}}